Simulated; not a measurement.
{"formula": "U2O5", "space_group": "C2/c", "property": "band gap", "method": {"name": "HSE06, without phonons or spin–orbit coupling", "program": "dft", "known_error": "We have no test on such magnets, and in our tests on four magnetic dioxides of actinides HSE06 missed the measured gap by 0.3 eV on average."}, "notes": ["The least direct gap is taken within one spin.", "Spin–orbit coupling, which is left out, splits a partly filled f shell, and may change this gap markedly.", "Coordinates of k are in the reciprocal axes of the conventional cell.", "The remaining notes are on the crystal's structure and ground state.", "The ground state's moments on uranium are the spins alone, without the orbital moments that spin–orbit coupling brings. The real moments on uranium, and their order, may be quite different, or they may vanish.", "r²SCAN+U can choose the wrong magnetic order, or give one to a crystal that really has none."], "structure": {"cell": {"a": 9.236, "b": 6.749, "c": 8.009, "beta": 115.41}, "sites": [["U", "4a", 0, 0, 0], ["U", "4e", 0, 0.4673, 0.25], ["O", "4e", 0, 0.1082, 0.25], ["O", "8f", 0.0083, 0.3027, 0.9615], ["O", "8f", 0.2333, 0.4714, 0.3623]], "relaxed_in": "r²SCAN+U (U = 1 eV on uranium)", "starting_structure": "a calculated one from the Open Quantum Materials Database"}, "values": {"band_gap_eV": 3.14, "gap_type": "indirect, but nearly direct", "valence_top_at": "zone-boundary point k = (1, 0, 0)", "conduction_bottom_at": "zone-boundary point k = (0.5, 0.5, 0)", "least_direct_gap_eV": 3.15, "least_direct_gap_at": "zone-boundary point k = (0.5, 0.5, 0)", "band_gap_with_spin_orbit_eV": null, "sizes_of_the_largest_moments_within_atomic_spheres_μB": {"U": 0.86}}, "ground_state": {"method": "r²SCAN+U", "program": "dft", "energy_above_hull_meV_per_atom": 0, "band_gap_eV": 1.76, "band_gap_with_spin_orbit_eV": 1.51, "magnetic_order": "ferrimagnetic"}, "notes_on_the_results": {"notes": ["Both edges belong to the spin of the negative moments.", "HSE06 with spin–orbit coupling isn't set up here for magnets. The change that the coupling makes in r²SCAN+U would leave a gap of 2.89 eV, but what it does to this partly filled shell there needn't hold in HSE06."]}, "run_times": {"this_property": ["HSE06 single point with band energies, 2 runs (14 atoms, 45 k-points, bands at 6 k-points, spin-polarised): 3.4 to 7.1 min each on 16 vCPUs.", "PBEsol+U single point, 2 runs (14 atoms, 15 k-points, spin-polarised): 13 to 16 s each on 4 vCPUs (Intel Xeon).", "PBEsol+U search for the lowest filling of the orbitals (14 atoms, 15 k-points, spin-polarised, light settings): 78 s on 4 vCPUs (Intel Xeon).", "Together these used 2.9 vCPU-hours."]}}